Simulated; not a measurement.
{"material": "amorphous Hf₆₅Al₃₅ oxynitride with 50% N", "nominal_atomic_percent": {"Al": 14.23, "Hf": 26.42, "N": 29.67, "O": 29.67}, "how_its_cells_were_made": "The learned potential PET-MAD-S 1.6 cooled 6 melts of about 101 atoms (starting temperature 4300 to 4400 K) at 95 to 97 K/ps, with its pressure corrected to DFT's, to 45% of their starting temperature, and then to 300 K in a few ps. VASP, in r²SCAN+rVV10 without spin, then relaxed each glass's atoms and volume at 0 K. Springs kept the hot anions from pairing. So fast a quench leaves more disorder than a real glass has, and the composition may really crystallise or unmix.", "cell": "Number 5 of 6. One cell's values scatter about the glass's.", "atoms_in_the_cell": {"Al": 14, "Hf": 27, "N": 30, "O": 30}, "structure": {"method": "A learned potential's quench, last relaxed in r²SCAN+rVV10 by our DFT code.", "cubic_cell_side_angstrom": 10.61, "positions_angstrom": {"Al": [[5.62, 4.65, 8.92], [3.39, 1.34, 0.99], [2.24, 7.8, 6.22], [8.96, 0.33, 10.42], [3.45, 9.9, 9.58], [8.79, 1.63, 2.51], [0.57, 0.06, 2.32], [1.95, 4.4, 3.55], [7.33, 4.31, 6.28], [7.06, 5.99, 3.7], [3.52, 10.32, 6.96], [4.7, 7.04, 0.14], [6.01, 10.39, 9.28], [8.92, 5.03, 1.4]], "Hf": [[3.95, 7.01, 3.05], [0.37, 2.81, 0.42], [9.15, 6.83, 6.2], [0.76, 0.39, 8.36], [6.14, 2.23, 0.02], [1.45, 8.41, 0.44], [7.5, 7.99, 0.05], [8.88, 9.06, 3.03], [8.59, 2.93, 8.71], [9.93, 5.91, 9.23], [2.52, 6.34, 8.69], [2.43, 2.45, 5.42], [9.51, 4.17, 3.93], [5.78, 7.4, 7.72], [6.1, 8.65, 4.76], [2.99, 2.9, 8.61], [6.06, 10.17, 1.9], [8.4, 9.42, 7.75], [8.4, 0.99, 5.43], [0.67, 4.45, 6.91], [5.75, 2.73, 3.2], [4.5, 4.94, 5.61], [0.47, 9.89, 5.34], [3.45, 10.29, 3.81], [3.42, 4.31, 0.86], [0.73, 7.23, 3.33], [5.83, 1.92, 6.82]], "N": [[10.09, 5.75, 2.76], [3.34, 7.97, 9.89], [9.8, 0.12, 6.7], [4.52, 5.88, 1.54], [5.4, 6.48, 4.5], [9.82, 0.34, 3.7], [4.62, 2.8, 1.4], [7.06, 1.63, 1.76], [0.71, 3.74, 4.84], [7.91, 2.58, 6.8], [2.35, 2.47, 10.51], [7.33, 7.96, 6.4], [1.05, 6.45, 6.83], [9.33, 4.76, 7.59], [3.8, 4.91, 9.48], [7.45, 1.01, 9.41], [5.08, 2.68, 8.54], [2.38, 0.29, 2.12], [3.54, 3.54, 4.08], [6.91, 8.86, 8.97], [10.15, 1.84, 9.38], [4.77, 8.92, 3.07], [6.02, 5.34, 7.22], [1.8, 9.48, 6.99], [0.12, 8.85, 2.04], [8.22, 5.37, 5.06], [8.04, 9.68, 1.11], [5.86, 3.4, 5.33], [4.81, 0.26, 0.12], [9.99, 8.14, 4.78]], "O": [[2.14, 8.54, 4.51], [8.74, 6.45, 0.27], [0.88, 6.97, 9.86], [4.7, 9.74, 8.21], [10.09, 0.97, 1.17], [2.91, 0.74, 8.44], [9.64, 4.26, 10.48], [6.0, 6.48, 9.6], [1.69, 10.12, 10.07], [3.72, 7.03, 7.05], [5.76, 8.31, 0.85], [1.2, 4.62, 8.91], [4.44, 9.38, 5.67], [7.43, 4.77, 2.46], [7.45, 7.64, 3.25], [9.63, 3.19, 2.09], [3.99, 1.26, 6.12], [9.22, 7.52, 8.16], [1.65, 4.17, 1.83], [2.39, 6.03, 4.1], [1.34, 2.3, 7.28], [7.28, 10.14, 3.94], [5.01, 0.91, 3.39], [1.81, 0.68, 4.74], [2.95, 4.13, 6.77], [9.77, 9.79, 9.31], [8.13, 2.47, 4.02], [7.04, 3.89, 9.83], [6.93, 0.11, 6.54], [2.25, 7.4, 1.92]]}}, "density": {"method": "The volume that VASP's r²SCAN+rVV10 gave after the learned potential's quench.", "known_error": "It was 4% from the measured density (root mean square) in 45 oxide glasses and dense films.", "g_per_cm3": 8.48}, "thermal_conductivity": {"method": "Calculated by the harmonic theory of Allen and Feldman, in r²SCAN+rVV10 without spin, by our plane-wave PAW DFT code. That relaxed the cell's atoms again at its volume, to 0.003 eV/Å, and found its force constants by perturbation theory, at 500 eV and Γ. They were interpolated to 4×4×4 wavevectors, with the long-ranged forces of the Born charges. A mode's diffusivity sums its couplings to the others by the heat flux, and we gave that sum's delta function a Gaussian's standard deviation of 1.3 meV, which is four spacings of the lower half of the modes. The modes have Bose–Einstein statistics, and the structure is frozen at every temperature. Anharmonicity, the long free paths of sound waves, any electrons' heat and a film's interfaces are left out.", "known_error": "It usually reads low, and it failed its check on films. For about 55 bulk oxide glasses at room temperature, it gave a median 0.8 of the measured value, and 0.65 to 1.1 for eight in ten. About a quarter of those were measured as diffusivities, which we multiplied by our own heat capacities. For 19 oxide and nitride films the median was 0.8 too, but that range was 0.5 to 1.6, and it predicted the changes between one laboratory's films no better than assuming none. In–Zn and In–Ga–Zn oxides read 0.45 to 0.75, and no oxide of Hf or Zr could be checked. Other temperatures are nearly unchecked, and the cold values can be much lower still, as Si₃N₄'s was at 100 K.", "at_300_k_w_per_m_k": 0.819, "along_x_y_and_z_at_300_k_w_per_m_k": [0.822, 0.82, 0.814], "by_temperature_w_per_m_k": {"100 K": 0.367, "150 K": 0.52, "200 K": 0.647, "250 K": 0.745, "300 K": 0.819, "400 K": 0.914, "500 K": 0.969, "600 K": 1.0}}, "dielectric_response": {"method": "Perturbation theory in r²SCAN+rVV10 by our DFT code, on a shifted 2×2×2 mesh, with the ions' part from the harmonic modes at Γ. One soft mode can dominate that part in a cell.", "known_error": "These weren't themselves checked against measurements. In 356 oxide cells both constants were a median 2% above those of a method in VASP, whose static constant erred by about 25% against measured oxides. That one was 1.6 to 1.8 times too high for five of nine films with much La or Zr, and only 0.4 to 0.6 of the four highest measured constants, those of Nb₂O₅, SrTa₂O₆, LaLuO₃ and a bismuth borate.", "electronic_dielectric_constant": 5.49, "static_dielectric_constant": 25.6, "mean_born_charges_e": {"Al": 2.95, "Hf": 4.79, "N": -3.12, "O": -2.56}}, "run_times": ["r²SCAN+rVV10 relaxation, perturbation theory with a field and Allen–Feldman sums in our DFT code (101 atoms): 825 s on 16 vCPUs (AMD EPYC)."]}